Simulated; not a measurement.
{"formula": "Ca3IrO6", "space_group": "P2_1/c", "property": "surface energy and band edges", "of": {"face": "(0 0 1)", "terminations": ["half a plane of O, with O at 0.14 Å and CaIr at 0.55 Å beneath it as cut", "half a plane of O, with O at 1.25 Å and 2 Ca at 1.44 Å beneath it as cut"]}, "method": {"name": "r²SCAN on a slab", "program": "dft"}, "notes": ["The cut leaves half of one plane on each side, and a face that ends in a whole plane can have very different values.", "The cut breaks 21.8 Ca–O (2.29 to 2.93 Å) and 4.7 Ir–O (1.93 to 1.94 Å) bonds per nm², for the two new faces together.", "The slab's two sides differ, so its energy and stress are their means, and any pair of numbers is in the order of the terminations.", "The slab is bare and stoichiometric. A learned potential (PET-OMat) chose its cut.", "The values leave out spin–orbit coupling.", "The remaining notes are on the crystal's structure and ground state.", "The magnetic orders were compared without spin–orbit coupling, which is strong on Ir, and can change which is lowest.", "r²SCAN can choose the wrong magnetic order, or give one to a crystal that really has none."], "caution": "Some of these results are doubtful; see the notes after them.", "values": {"mean_surface_energy_J_per_m2": null, "ionisation_energy_eV": null, "electron_affinity_eV": null}, "structure": {"cell": {"a": 5.518, "b": 5.807, "c": 9.688, "beta": 124.67}, "sites": [["Ca", "2a", 0, 0, 0], ["Ca", "4e", 0.2636, 0.0617, 0.7456], ["Ir", "2d", 0.5, 0, 0.5], ["O", "4e", 0.1586, 0.0515, 0.2738], ["O", "4e", 0.2679, 0.6779, 0.0519], ["O", "4e", 0.4003, 0.2235, 0.0694]], "relaxed_in": "r²SCAN", "starting_structure": "a calculated one from the Open Quantum Materials Database", "slab": {"atoms": 120, "thickness_A": 23.9, "surface_cell": {"a": 8.01, "b": 8.02, "gamma": 92.9}}}, "ground_state": {"method": "r²SCAN", "program": "dft", "energy_above_hull_meV_per_atom": 0, "magnetic_order": "antiferromagnetic"}, "notes_on_the_results": {"notes": ["As cut, the slab has an electric field inside, from a polar cut or from charge that passes between its sides, and it wasn't relaxed. Another termination of this face needn't have one. Such a field tilts a slab's levels, and makes its energy depend on its thickness. So its figures are unreliable, and none is given as a value.", "The remaining notes are on the crystal's structure and ground state.", "Without a U, the gap in r²SCAN of a compound with moments on an open d shell can be several times too narrow."], "on_the_method": {"known_error": "None applies, since it gives no value."}}, "run_times": {"this_property": ["The learned potential PET-OMat, first guess at the structure, which DFT may not use (40 atoms): 12 s on 4 vCPUs (AMD EPYC).", "The learned potential PET-OMat, screening and relaxations of candidate slabs, 5 runs: from 2.0 min (at most 96 atoms, 1 face) to 14 min (at most 200 atoms, 8 faces) on 16 vCPUs, summing to 29 min.", "r²SCAN relaxation in a fixed cell, 7 runs (spin-polarised, cell with vacuum): from 76 s (80 atoms, 6 k-points, 6 steps) to 2.9 min (120 atoms, 6 k-points, 6 steps) on 16 vCPUs (AMD EPYC), summing to 15 min.", "r²SCAN single point, 16 runs (spin-polarised): from 21 s (40 atoms, 80 k-points) to 8.6 min (120 atoms, 16 k-points, cell with vacuum) on 16 vCPUs, summing to 45 min.", "r²SCAN single point (120 atoms, 49 k-points, spin-polarised, cell with vacuum): 53 min on 32 vCPUs (AMD EPYC).", "r²SCAN single point with band energies, 5 runs (spin-polarised): from 10 s (40 atoms, 16 k-points, bands at 1 k-point) to 12 min (120 atoms, 16 k-points, bands at 20 k-points, cell with vacuum) on 16 vCPUs, summing to 23 min.", "HSE06 single point (40 atoms, 16 k-points, spin-polarised): 44 s on 32 vCPUs (AMD EPYC).", "HSE06 single point, 3 runs (80 atoms, spin-polarised, cell with vacuum): from 2.5 min (4 k-points) to 8.4 min (6 k-points) on 16 vCPUs (AMD EPYC), summing to 19 min.", "Together these used 64 vCPU-hours.", "These runs were for 5 cuts of its faces together."]}}